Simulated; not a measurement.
{"formula": "Pd6Ge2Sb", "space_group": "P-62m", "property": "electric field gradients and quadrupole couplings", "method": {"name": "r²SCAN", "program": "our DFT code", "known_error": "In our tests on 74 crystals, 83 quadrupole couplings of various elements lay typically 10% from the measured ones, and within 25% four times in five, though small ones can be far off."}, "notes": ["The gradients are for atoms at rest. Vzz is the tensor's principal value of largest size. A coupling is the size of eQVzz/h, for the isotope's tabulated quadrupole moment Q (Stone, IAEA, INDC(NDS)-0833, 2021). A site's number counts its element's sites in the structure's order.", "Spin–orbit coupling is left out, which can move the gradients at and beside Sb. In our tests it moved some heavy elements' by next to nothing, and Bi's in Bi₂Se₃ by over half."], "caution": "Some of these results are doubtful; see the notes after them.", "values": {"sites": {"Pd1": {"Vzz_1e21_V_per_m2": -3.12, "asymmetry": 0.68, "isotope": "105Pd", "quadrupole_coupling_size_MHz": 49.8, "highest_NQR_line_MHz": 13.9}, "Pd2": {"Vzz_1e21_V_per_m2": 2.24, "asymmetry": 0.54, "isotope": "105Pd", "quadrupole_coupling_size_MHz": 35.8, "highest_NQR_line_MHz": 10.2}, "Ge": {"Vzz_1e21_V_per_m2": 11.0, "asymmetry": 0.0, "isotope": "73Ge", "quadrupole_coupling_size_MHz": 52.1, "highest_NQR_line_MHz": 8.68}, "Sb": {"Vzz_1e21_V_per_m2": 11.6, "asymmetry": 0.0, "Vzz_axis": "along c", "isotope": "121Sb", "quadrupole_coupling_size_MHz": 153, "highest_NQR_line_MHz": 45.9}}}, "structure": {"cell": {"a": 7.057, "c": 3.314}, "sites": [["Pd", "3f", 0.2996, 0, 0], ["Pd", "3g", 0.6202, 0, 0.5], ["Ge", "2c", "1/3", "2/3", 0], ["Sb", "1b", 0, 0, 0.5]], "relaxed_in": "r²SCAN", "starting_structure": "a calculated one from the Alexandria database"}, "ground_state": {"method": "r²SCAN", "program": "our DFT code", "energy_above_hull_meV_per_atom": 36, "magnetic_order": "none"}, "notes_on_the_results": {"notes": ["By Löwdin's projections, Sb's p orbital along the axis of Vzz holds 1.03 electrons, and the two across it 1.17 each on average. These counts move charge from anions to cations, so they compare only between sites with like neighbours, and to about 0.03 electron. In our tests an imbalance of under 0.2 electron followed the gradient poorly.", "The gradient at Pd1 and Pd2 is what is left of large parts that cancel. In our repeats of gradients over 0.3 × 10²¹ V/m² that passed our other checks, our DFT code's and VASP's sizes differed by over a quarter at 3 of 36 sites of Pd and 12 of 55 of Pt.", "At Pd1, Pd2 and Ge, a coarser mesh of k-points may change the gradient by up to a quarter, or by 0.04 × 10²¹ V/m² where it is small."]}, "run_times": {"this_property": ["Our DFT code, r²SCAN single point with electric field gradients (9 atoms, 3,600 k-points): 21 s on 16 vCPUs (AMD EPYC).", "Our DFT code, r²SCAN single point with electric field gradients (9 atoms, 1,539 k-points): 44 s on 4 vCPUs (AMD EPYC).", "Our DFT code, r²SCAN single point (9 atoms, 735 k-points): 32 s on 4 vCPUs (AMD EPYC).", "Together these used 11 vCPU-minutes."]}}